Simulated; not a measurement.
{"conductor": "Ru (hcp)", "boundary": "(11-21)[1-100] symmetric tilt boundary", "disorientation_deg": 35, "series": ["The resistance of grain boundaries in Ru (hcp): symmetric tilt about [1-100]", "The resistance of grain boundaries in Ru (hcp): twins by 180° about the boundary's normal", "The resistance of the (11-21)[1-100] symmetric tilt boundary in hcp conductors"], "method": "Landauer transmission at zero bias between two semi-infinite perfect crystals, from plane-wave PAW DFT in our DFT code, in r²SCAN, PBEsol and LAK (the meta-GGA of Lebeda, Aschebrock and Kümmel), all on one structure. The junction's potential comes from a slab of 77 atoms, with about 15 Å or more of each crystal, k-points that span 38 Å or more, a Gaussian smearing of 0.1 eV and no search for lower electronic states. The program then solved that slab again with Fermi–Dirac occupations at 300 K, on k-points that it chose for an error of 1% in the resistance (301 inequivalent ones in r²SCAN, where the table of runs counts the first run's). Each crystal's potential comes from a bulk run of its own. The plane waves fade out smoothly around 450 eV in r²SCAN, 360 eV in PBEsol and 570 eV in LAK. The conductance per area, G, is averaged over the electrons' energies at 300 K, with the atoms at rest, and is summed over 1,010 inequivalent k-points in r²SCAN, which the program refined. With G₁ and G₂ the perfect crystals' ballistic conductances, the specific resistance is 1/G − (1/G₁ + 1/G₂)/2, a formula that takes the arriving electrons' directions to be randomised. 1 fΩ m² is 10⁻¹⁵ Ω m².", "structure_found_by": "The clean boundary is flat, ordered and at 0 K. 2,897 trials on interatomic potentials, ranked by the learned potential PET-MAD, proposed its forms. r²SCAN relaxed the best in a periodic bicrystal, whose boundaries are about 13 Å apart, and this is the lowest that ended soundly, or the simplest that ties with it. It was then set between two perfect crystals at r²SCAN's lattice, which were held at the offset of that bicrystal's grains, and r²SCAN relaxed the 20 Å between them again, in a slab with about 7 Å or more of each.", "tests": "On 15 ordered grain boundaries in 11 conductors, 25 Å of each crystal in the slab changed the resistance by at most 0.5%. Relaxing a region about 10 Å thicker around each of those boundaries changed its resistance by at most 2%. As a second code, SIESTA with TBtrans repeated 200 of our smaller ordered boundaries in PBEsol, on the same structures and by the same formula. Of those, 95 had a guest, and 183 were drawn at random. It gave no result on 2 more. Our DFT code's whole resistance differed from SIESTA's by a median 1.3%, and by at most 20%.", "lab_check": "This method missed its lab check. As a share of what measured polycrystals show for each boundary crossed, which is itself uncertain by up to twofold, the median resistance of clean coincidence boundaries was about 90% in Al, 20% in Cu and 20% in Ni. Against less certain measurements it was about 50% in Au and 80% in Mo. Aluminium's coherent twin resisted 9 times as much as in its one measurement, in each of two programs. Earlier studies by this method missed too, as real boundaries in bulk metals resisted more than the calculated ones.", "results": {"r²SCAN": {"specific_resistance_fOhm_m2": 0.396, "conductance_per_fOhm_m2": 0.9689, "perfect_crystal's_ballistic_conductance_per_fOhm_m2": 1.57, "percent_of_channels_reflected": 38.3, "program's_estimate_of_the_k_sum's_error_in_the_conductance_percent": 0.6}, "PBEsol": {"specific_resistance_fOhm_m2": 0.398, "conductance_per_fOhm_m2": 0.964, "perfect_crystal's_ballistic_conductance_per_fOhm_m2": 1.56, "percent_of_channels_reflected": 38.4, "program's_estimate_of_the_k_sum's_error_in_the_conductance_percent": 0.6}, "LAK": {"specific_resistance_fOhm_m2": 0.398, "conductance_per_fOhm_m2": 0.9672, "perfect_crystal's_ballistic_conductance_per_fOhm_m2": 1.57, "percent_of_channels_reflected": 38.5, "program's_estimate_of_the_k_sum's_error_in_the_conductance_percent": 0.6}}, "range_across_methods_as_percent_of_their_mean": 0.6, "resistivity_that_one_such_boundary_across_a_line_every_10_nm_would_add_uOhm_cm": {"r²SCAN": 3.96, "PBEsol": 3.98, "LAK": 3.98}, "copper_calculated_likewise": {"boundary": "Σ5 (210)[001] symmetric tilt boundary", "specific_resistance_fOhm_m2": {"r²SCAN": 0.142, "PBEsol": 0.14, "LAK": 0.146}, "this_boundary's_over_that": {"r²SCAN": 2.8, "PBEsol": 2.8, "LAK": 2.7}}, "the_boundary": {"about": "In r²SCAN, for the clean boundary in the periodic bicrystal. A bond joins atoms within 3.24 Å. An atom is disturbed if its neighbours lie, as a root mean square, over a tenth of the shortest bond from their places in either grain.", "lattice_constants_A": [2.704, 2.704, 4.262], "energy_J_m2": 0.995, "excess_volume_A3_per_A2": 0.05, "repeat's_area_A2": 20.9, "the_boundary's_plane_is": "no mirror or glide plane", "disturbed_atoms_per_nm2": 23.9, "net_bonds_missing_per_nm2": 0.0, "shortest_distances_A": {"bicrystal": {"Ru–Ru": 2.52}, "bulk": {"Ru–Ru": 2.64}}}, "its_electrons": {"method": "r²SCAN", "percent_reflected_at_0.15_eV_below_the_Fermi_level_at_it_and_0.15_eV_above": [39, 38, 38], "least_and_most_Bader_charge_e": {"between_the_crystals": {"Ru": [-0.03, 0.01]}, "in_the_lower_crystal": {"Ru": 0.0}}}, "structure": {"repeat_in_the_plane_A": [[4.6836, 0.0, 0.0], [-2.3418, 4.4716, 0.0]], "lower_crystal": {"fills_the_heights_below_A": 2.926, "vectors_A": [[4.6836, 0.0, 0.0], [-2.3418, 4.4716, 0.0], [-2.3418, 0.4088, 1.2888]], "atoms_A": [["Ru", 0.966, 2.031, 5.826], ["Ru", 2.527, 0.0, 6.47]]}, "atoms_between_A": [["Ru", 0.963, 1.215, 3.248], ["Ru", 0.186, 3.658, 3.894], ["Ru", 3.307, 1.627, 4.54], ["Ru", 2.528, 4.068, 5.185], ["Ru", 0.968, 2.035, 5.829], ["Ru", 2.526, 0.001, 6.47], ["Ru", 3.309, 2.44, 7.108], ["Ru", 0.186, 0.411, 7.752], ["Ru", 0.968, 2.853, 8.403], ["Ru", 2.53, 0.822, 9.055], ["Ru", -1.369, 3.274, 9.692], ["Ru", 0.158, 1.247, 10.333], ["Ru", 1.01, 3.668, 10.997], ["Ru", 2.502, 1.652, 11.605], ["Ru", -1.306, 4.099, 12.219], ["Ru", 0.0, 1.958, 12.94], ["Ru", 1.306, 4.099, 13.661], ["Ru", 2.182, 1.652, 14.276], ["Ru", -1.01, 3.668, 14.884], ["Ru", -0.158, 1.247, 15.548], ["Ru", 1.369, 3.274, 16.189], ["Ru", 2.153, 0.822, 16.826], ["Ru", -0.968, 2.853, 17.478], ["Ru", -0.186, 0.411, 18.129], ["Ru", 1.374, 2.44, 18.773], ["Ru", 2.158, 0.001, 19.41], ["Ru", -0.968, 2.035, 20.052], ["Ru", 2.156, 4.068, 20.696], ["Ru", 1.377, 1.627, 21.34], ["Ru", -0.186, 3.658, 21.987], ["Ru", 3.72, 1.215, 22.633]], "upper_crystal": {"fills_the_heights_above_A": 22.955, "vectors_A": [[-4.6836, 0.0, 0.0], [2.3418, -4.4716, 0.0], [2.3418, -0.4088, 1.2888]], "atoms_A": [["Ru", 3.717, -2.031, 18.766], ["Ru", 2.156, 0.0, 19.411]]}}, "run_times": ["r²SCAN relaxation between two leads, in our DFT code (53 atoms): 9 s on one H200.", "r²SCAN transmission in our DFT code (77 atoms): 225 s on one H200.", "PBEsol transmission in our DFT code (77 atoms): 183 s on one H200.", "LAK transmission in our DFT code (77 atoms): 295 s on one H200."]}